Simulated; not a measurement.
{"formula": "K4OSe", "space_group": "P2_1/c", "property": "relaxed structure and formation energy", "method": {"name": "r²SCAN+rVV10", "program": "dft"}, "notes": ["A learned potential took the relaxation's first steps, and DFT finished it. No distortion of lower symmetry was looked for, except any that an order of spins or orbitals brings, so the crystal may be unstable against one.", "The hull is built from a list of measured and predicted phases of these elements, in the same method. Most of those were relaxed by a learned potential and then loosely by DFT, which in a few left the potential's cell as it was.", "A label such as K1 counts that element's sites, in the structure's order.", "The formation energy is relative to bcc K, O₂ molecules and trigonal Se.", "Our list of phases has no other structure of this formula, so none was compared.", "The gap in r²SCAN+rVV10 is typically 20 to 30% too narrow, by our tests."], "structure": {"cell": {"a": 7.189, "b": 7.452, "c": 6.565, "beta": 91.6}, "sites": [["K", "4e", 0.141, 0.2175, 0.7226], ["K", "4e", 0.3201, 0.6223, 0.5547], ["O", "2a", 0, 0, 0], ["Se", "2d", 0.5, 0, 0.5]], "relaxed_in": "r²SCAN+rVV10", "before_relaxation": {"source": "a calculated one from the Alexandria database", "space_group": "P2_1/c", "cell": {"a": 7.254, "b": 7.388, "c": 7.226, "beta": 94.49}, "sites": [["K", "4e", 0.148, 0.2085, 0.7295], ["K", "4e", 0.3114, 0.6343, 0.6029], ["O", "2a", 0, 0, 0], ["Se", "2d", 0.5, 0, 0.5]]}}, "values": {"formation_energy_eV_per_atom": -1.183, "energy_above_hull_meV_per_atom": 72, "cohesive_energy_eV_per_atom": 2.72, "band_gap_eV": 1.56, "gap_is_direct": true, "least_direct_gap_eV": 1.56, "density_g_per_cm3": 2.37, "volume_Å3_per_atom": 29.3, "magnetic_order": "none", "dimensions_of_bonding": 3, "is_polar": false, "nearest_neighbours_Å": {"K–O": 2.49, "K–Se": 3.12}, "neighbours": {"K1": "2 O at 2.66 and 2.74 Å (134° apart), 5 K at 3.32 to 3.73 Å and 2 Se at 3.41 and 3.76 Å", "K2": "1 O at 2.49 Å, 2 Se at 3.12 and 3.29 Å and 1 K at 3.26 Å [KOSe₂, with angles of 101, 111 and 134°; 1 more Se at 4.00 Å]", "O": "6 K (2 at 2.49, 2 at 2.66 and 2 at 2.74 Å) [OK₆ octahedron, uneven bonds, angles 76 to 104°]", "Se": "8 K at 3.12 to 3.76 Å"}, "lowest_mixture_of_other_formulas": [{"formula": "K6OSe2", "space_group": "P-3m1", "share_of_atoms": 0.75, "formation_energy_eV_per_atom": -1.269, "structure_is_from": "Alexandria"}, {"formula": "K2O", "space_group": "Fm-3m", "share_of_atoms": 0.25, "formation_energy_eV_per_atom": -1.214, "structure_is_from": "the Materials Project"}], "energy_above_that_mixture_meV_per_atom": 72}, "notes_on_the_results": {"notes": ["No moments survive from a start with parallel spins.", "The band gap is direct, at Γ."], "on_the_method": {"known_error": "On compounds with a large volume per atom in our tests, it missed measured formation enthalpies by 0.06 eV per atom and volumes by 1.7% on average. Its competing phases and elements may have used any of our builds. Put on one zero, their energies agreed within 0.13 meV per atom in nine of ten, but about one magnetic run in fifty ended in another state."}}, "run_times": {"relaxation_and_ground_state": ["The learned potential PET-MAD, first guess at the structure, which DFT may not use (12 atoms): 8 s on 4 vCPUs (AMD EPYC).", "r²SCAN+rVV10 single point (12 atoms, 36 k-points, spin-polarised): 47 s on 4 vCPUs (Intel Xeon).", "r²SCAN+rVV10 single point (12 atoms, 108 k-points): 4 s on 16 vCPUs (AMD EPYC).", "r²SCAN+rVV10 relaxation (12 atoms, 36 k-points, 8 steps): 6 s on 16 vCPUs (AMD EPYC).", "r²SCAN+rVV10 single point with band energies (12 atoms, 36 k-points, bands at 74 k-points): 11 s on 16 vCPUs (Intel Xeon).", "r²SCAN+rVV10 single point with band energies (12 atoms, 36 k-points, bands at 11 k-points): 17 s on 4 vCPUs (Intel Xeon).", "Together these used 10 vCPU-minutes."]}}